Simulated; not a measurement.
{"formula": "Hf2MnCu", "space_group": "P4/mmm", "property": "Bader charges", "method": {"name": "r²SCAN, with Bader's analysis of the density", "program": "our DFT code", "known_error": "In our tests on over 100 crystals, our DFT code's and VASP's mean charges of an element differed by 0.01 e in the median, and by about 0.3 e at most, in perchlorates, where our DFT code's match a calculation with all the electrons."}, "notes": ["A Bader charge is not an oxidation state: in a salt it's usually smaller, and in an alloy it also counts how the atoms share the space.", "Our own script averages the atoms' charges, and gives any maximum of the density on a bond between two like atoms of a non-metal or metalloid to those atoms.", "Electrons between the atoms, as in an electride, count as an atom's unless the density has a maximum there.", "The values leave out spin–orbit coupling.", "The remaining notes are on the crystal's structure and ground state.", "r²SCAN can give a metal moments that are too large, or that the real one lacks, and can choose the wrong order."], "values": {"mean_charges_e": {"Hf": 1.07, "Mn": -0.89, "Cu": -1.26}, "mean_basin_volumes_Å3": {"Hf": 16.3, "Mn": 18.4, "Cu": 18.3}}, "structure": {"cell": {"a": 3.19, "c": 6.798}, "sites": [["Hf", "2g", 0, 0, 0.2551], ["Mn", "1c", 0.5, 0.5, 0], ["Cu", "1d", 0.5, 0.5, 0.5]], "relaxed_in": "r²SCAN", "starting_structure": "a calculated one from the Alexandria database"}, "ground_state": {"method": "r²SCAN", "program": "our DFT code", "energy_above_hull_meV_per_atom": 81, "magnetic_order": "ferromagnetic"}, "run_times": {"this_property": ["Our DFT code, r²SCAN single point with Bader charges (4 atoms, 3,072 k-points, spin-polarised): 2.5 min on 4 vCPUs (AMD EPYC)."]}}